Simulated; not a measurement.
{"formula": "C5H5CoN5O3", "space_group": "P-1", "property": "surface energy and band edges", "of": {"face": "(0 0 1)", "termination": "H, with HO at 0.69 Å beneath it as cut"}, "method": {"name": "r²SCAN+rVV10 on a slab, with HSE06 for the band edges that are marked so", "program": "dft", "known_error": "Magnets with a gap are untested, and on ten faces of other crystals ionisation energies were on average 0.8 eV too low in r²SCAN and 0.4 eV off in HSE06, and up to 1.7 and 1.1 too low."}, "notes": ["The slab was started in the crystal's magnetic order, and no other was tried at the face.", "Layers, chains or molecules can stay where the learned potential left them, with forces under the limit, so the outer atoms' moves are unsure.", "The moments are sizes, for each element's outermost atoms, however deep those lie. Each is within a sphere whose radius is about 0.4 of its atom's shortest bond, so a change in that bond at the face changes the value by that alone.", "The cut isn't flat, but goes round some atoms.", "The cut breaks only hydrogen bonds, 4.2 H···O (1.76 Å) per nm², for the two new faces together.", "The slab's atoms weren't shaken in DFT, so any distortion that orders the orbitals at the face may have been missed. In our tests with a U on six faces whose ions have a choice of orbitals, shaking lowered two surface energies, by 12 and 23%.", "The slab is bare and stoichiometric. A learned potential (PET-OMat) chose its cut and starting positions, from which r²SCAN+rVV10 relaxed it, with its middle held. A reconstruction may have been missed.", "The remaining notes are on the crystal's structure and ground state.", "r²SCAN makes azides too stable beside N₂. So an azide can seem stable though the real one would release energy by giving off N₂.", "Without a U, the gap in r²SCAN+rVV10 of a compound with moments on an open d shell can be several times too narrow.", "r²SCAN+rVV10 can choose the wrong magnetic order, or give one to a crystal that really has none."], "structure": {"cell": {"a": 6.96, "b": 6.993, "c": 7.957, "alpha": 105.83, "beta": 95.57, "gamma": 101.64}, "sites": [["Co", "2i", 0.0613, 0.0427, 0.2179], ["C", "2i", 0.2697, 0.7711, 0.3375], ["C", "2i", 0.3022, 0.8096, 0.7923], ["C", "2i", 0.3792, 0.1054, 0.7169], ["C", "2i", 0.4247, 0.9108, 0.279], ["C", "2i", 0.4985, 0.797, 0.8017], ["O", "2i", 0.097, 0.8083, 0.3266], ["O", "2i", 0.1374, 0.292, 0.4456], ["O", "2i", 0.3196, 0.6396, 0.3979], ["N", "2i", 0.0551, 0.1992, 0.03], ["N", "2i", 0.1577, 0.3503, 0.0129], ["N", "2i", 0.2425, 0.9667, 0.7564], ["N", "2i", 0.2539, 0.4926, 0.9902], ["N", "2i", 0.3639, 0.0603, 0.23], ["H", "2i", 0.0489, 0.2922, 0.5344], ["H", "2i", 0.1934, 0.4313, 0.44], ["H", "2i", 0.1919, 0.6939, 0.8193], ["H", "2i", 0.333, 0.2285, 0.6787], ["H", "2i", 0.4575, 0.3303, 0.1662]], "relaxed_in": "r²SCAN+rVV10", "starting_structure": "a measured one from the Crystallography Open Database", "slab": {"atoms": 228, "thickness_A": 22.7, "surface_cell": {"a": 6.99, "b": 13.92, "gamma": 78.4}}}, "values": {"surface_energy_J_per_m2": 0.24, "ionisation_energy_eV": 4.9, "electron_affinity_eV": 3.57, "ionisation_energy_hse06_eV": 5.88, "electron_affinity_hse06_eV": 3.18, "gap_at_face_eV": 1.33, "tensile_surface_stress_averaged_over_directions_N_per_m": 0.1, "outer_atoms_move_out_from_slab_middle_A": {"H": -0.17}, "moment_within_spheres_of_topmost_atoms_μB": {"Co": 2.54}, "their_moment_within_spheres_in_the_crystal_μB": {"Co": 2.55}}, "ground_state": {"method": "r²SCAN+rVV10", "program": "dft", "energy_above_hull_meV_per_atom": 248, "magnetic_order": "antiferromagnetic"}, "run_times": {"this_property": ["The learned potential PET-OMat, first guess at the structure, which DFT may not use (76 atoms): 22 s on 4 vCPUs (AMD EPYC).", "The learned potential PET-OMat, screening and relaxations of candidate slabs, 6 runs: from 10 s (at most 96 atoms) to 16 min (at most 200 atoms, 6 faces) on 16 vCPUs, summing to 32 min.", "r²SCAN+rVV10 relaxation in a fixed cell, 6 runs (spin-polarised, cell with vacuum): from 2.8 min (152 atoms, 6 k-points, 7 steps) to 11 min (228 atoms, 6 k-points, 13 steps) on 16 vCPUs (AMD EPYC), summing to 33 min.", "r²SCAN+rVV10 single point, 12 runs (spin-polarised): from 21 s (76 atoms, 24 k-points) to 4.2 min (228 atoms, 6 k-points, cell with vacuum) on 16 vCPUs, summing to 22 min.", "r²SCAN+rVV10 single point with band energies, 4 runs (spin-polarised): from 15 s (76 atoms, 12 k-points, bands at 1 k-point) to 17 min (228 atoms, 6 k-points, bands at 17 k-points, cell with vacuum) on 16 vCPUs, summing to 27 min.", "HSE06 single point with band energies (76 atoms, 12 k-points, bands at 2 k-points, spin-polarised): 79 s on 32 vCPUs (AMD EPYC).", "HSE06 single point, 3 runs (152 atoms, spin-polarised, cell with vacuum): from 4.8 min to 12 min (both of those: 2 k-points) on 16 vCPUs (AMD EPYC), summing to 28 min.", "Together these used 39 vCPU-hours.", "These runs were for 3 cuts of its faces together."]}}